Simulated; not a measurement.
{"formula": "Mg3RhAl3Si2", "space_group": "P-62m", "property": "electric field gradients and quadrupole couplings", "method": {"name": "r²SCAN", "program": "dft", "known_error": "In our tests on 74 crystals, 83 quadrupole couplings of various elements lay typically 10% from the measured ones, and within 25% four times in five, though small ones can be far off."}, "notes": ["The gradients are for atoms at rest. Vzz is the tensor's principal value of largest size. A coupling is the size of eQVzz/h, for the isotope's tabulated quadrupole moment Q (Stone, IAEA, INDC(NDS)-0833, 2021)."], "caution": "Some of these results are doubtful; see the notes after them.", "structure": {"cell": {"a": 6.664, "c": 3.961}, "sites": [["Mg", "3f", 0.4055, 0, 0], ["Rh", "1a", 0, 0, 0], ["Al", "3g", 0.7547, 0, 0.5], ["Si", "2d", "1/3", "2/3", 0.5]], "relaxed_in": "r²SCAN", "starting_structure": "a calculated one from the Alexandria database"}, "values": {"sites": {"Mg": {"Vzz_1e21_V_per_m2": -0.7, "asymmetry": 0.27, "isotope": "25Mg", "quadrupole_coupling_size_MHz": 3.38, "highest_NQR_line_MHz": 0.999}, "Rh": {"Vzz_1e21_V_per_m2": 4.96, "asymmetry": 0.0}, "Al": {"Vzz_1e21_V_per_m2": 1.03, "asymmetry": 0.23, "Vzz_axis": "at right angles to c", "isotope": "27Al", "quadrupole_coupling_size_MHz": 3.66, "highest_NQR_line_MHz": 1.09}, "Si": {"Vzz_1e21_V_per_m2": null}}}, "ground_state": {"method": "r²SCAN", "program": "dft", "energy_above_hull_meV_per_atom": 60, "magnetic_order": "none"}, "notes_on_the_results": {"notes": ["In 10²¹ V/m², Vzz comes out as −0.2 (asymmetry 0.00) at Si. That isn't given as a value, since it changes much with the k-points.", "By Löwdin's projections, Al's p orbital along the axis of Vzz holds 0.77 electrons, and the two across it 0.86 each on average. These counts move charge from anions to cations, so they compare only between sites with like neighbours, and to about 0.03 electron. In our tests an imbalance of under 0.2 electron followed the gradient poorly.", "At Mg and Rh, a coarser mesh of k-points may change the gradient by up to a quarter, or by 0.04 × 10²¹ V/m² where it is small."]}, "run_times": {"this_property": ["r²SCAN single point with electric field gradients (9 atoms, 3,087 k-points): 12 s on 16 vCPUs (AMD EPYC).", "r²SCAN single point with electric field gradients (9 atoms, 1,600 k-points): 23 s on 4 vCPUs (AMD EPYC).", "r²SCAN single point (9 atoms, 832 k-points): 21 s on 4 vCPUs (AMD EPYC).", "Together these used 6.1 vCPU-minutes."]}}